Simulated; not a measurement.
{"formula": "NbMo4", "space_group": "C2/m", "property": "Bader charges", "method": {"name": "r²SCAN, with Bader's analysis of the density", "program": "our DFT code", "known_error": "In our tests on over 100 crystals, our DFT code's and VASP's mean charges of an element differed by 0.01 e in the median, and by about 0.3 e at most, in perchlorates, where our DFT code's match a calculation with all the electrons."}, "notes": ["Sites are numbered by element in the order of the structure's list, and are given only where an element's atoms differ by 0.05 e or more.", "A Bader charge is not an oxidation state: in a salt it's usually smaller, and in an alloy it also counts how the atoms share the space.", "Our own script averages the atoms' charges, and gives any maximum of the density on a bond between two like atoms of a non-metal or metalloid to those atoms.", "Electrons between the atoms, as in an electride, count as an atom's unless the density has a maximum there."], "values": {"mean_charges_e": {"Nb": 0.55, "Mo": -0.14}, "charges_of_unlike_sites_e": {"Mo1": -0.09, "Mo2": -0.18}, "mean_basin_volumes_Å3": {"Nb": 14.7, "Mo": 16.4}}, "structure": {"cell": {"a": 13.07, "b": 4.491, "c": 2.76, "beta": 97.99}, "sites": [["Nb", "2a", 0, 0, 0], ["Mo", "4i", 0.2012, 0, 0.7964], ["Mo", "4i", 0.3978, 0, 0.5977]], "relaxed_in": "r²SCAN", "starting_structure": "a calculated one from the Alexandria database"}, "ground_state": {"method": "r²SCAN", "program": "our DFT code", "energy_above_hull_meV_per_atom": 14, "magnetic_order": "none"}, "run_times": {"this_property": ["Our DFT code, r²SCAN single point with Bader charges (5 atoms, 1,080 k-points): 23 s on 4 vCPUs (AMD EPYC)."]}}